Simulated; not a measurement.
{"material": "amorphous SiO₂/largely crystalline HfO₂ with an oxide layer of 75% Sn and 25% Ag", "family": "dipole layers between amorphous silica and largely crystalline hafnia", "design": {"dopant": "Sn", "codopant": "Ag", "share": 25}, "added_cations_1e14_per_cm2": {"Ag": 1.81, "Sn": 5.44}, "method": "Learned potentials made this structure. NEP89 quenched the two films, and PET-MAD relaxed them, and then, with every mass set to 25 u, melted the middle of the stack at 5000 K, held it at 3200 K for 4.5 ps, cooled it to 1400 K in 9 ps and then to 100 K, and relaxed it. r²SCAN at 500 eV (PAW, Γ point, dipole correction) then relaxed it for up to 12 steps, towards 0.12 eV/Å. Atoms tagged 0 stayed where the potentials put them, and those tagged 2 moved as one body. The undoped stacks' and crystalline oxides' values were calculated beforehand in the DFT code, with the same PAW files. A threshold shift is the vacuum step of a blank, which is the same stack with a layer of HfO₂, less this stack's.", "check_against_measurements": "This method missed its check: for six elements, differences between mean shifts were 0.32 V off, where 0.25 was allowed and predicting no change gives 0.44. That supports a large change's direction, and not its size. The other quantities are unchecked. No measured shift was compared for Ag. No measured shift was compared for Sn.", "limits": "There is no silicon channel, gate metal or fixed charge, and the layer was put at the interface by hand. The potentials have no explicit long-range electrostatics. PET-MAD's energies favour large dipoles more than r²SCAN's do, so it probably exaggerates differences between layers. The slab's free faces can set its gap. The melt's height is fixed by an assumed volume for each oxide, which the added thickness mostly repeats.", "note": "This is one small glass. Its step scatters from glass to glass by 0.6 to 1.2 V, depending on the layer, so only the mean of many is a prediction. A state's shares are as the DFT code divides it among the atoms, and another division would give other shares.", "zero_of_the_shifts": "The blank only adds HfO₂ to HfO₂, which should shift nothing, yet its vacuum step lies 0.26 ± 0.05 V from that of the stack with no layer, for an unknown cause. So the zero of these shifts is unsure by about that much, and those from the blank were mostly more negative than the measured ones. This layer's mean shift is negative from the blank and positive from the stack with no layer, so the calculation doesn't show which way it moves a threshold.", "threshold_shift_of_all_cells_V": {"mean": -0.268, "standard_error": 0.071, "cells": 116, "mean_from_the_stack_with_no_layer": 0.018}, "r2SCAN": {"vacuum_step_hafnia_less_silica_eV": -1.079, "slab_gap_eV": 2.625, "highest_filled_state_shares": {"O": 0.4, "Si": 0.02, "Hf": 0.0, "Sn": 0.01, "Ag": 0.57}, "lowest_empty_state_shares": {"O": 0.56, "Si": 0.04, "Hf": 0.1, "Sn": 0.26, "Ag": 0.04}, "threshold_shift_V": 0.103, "largest_force_left_eV_per_angstrom": 0.117, "dopants": {"Ag": {"effective_coordination_number": 4.08, "oxygen_bond_angstrom": 2.432, "share_of_its_oxygens_on_Si": 0.88, "share_of_its_oxygens_on_Hf": 0.0}, "Sn": {"effective_coordination_number": 4.79, "oxygen_bond_angstrom": 2.005, "share_of_its_oxygens_on_Si": 0.46, "share_of_its_oxygens_on_Hf": 0.5}}, "Si_O_Si_bridges": 40, "oxygens_on_one_Si": 16, "O_O_bonds": 0}, "structure_from_the_learned_potentials": {"cell_angstrom": [10.5, 10.5, 29.0], "elements": "O O O O O O Si O Si Si Si O O O O O Si Si Si O O O O O O Si Si Si O O O Si O O O O Si O O O O Si O O O O Si Si O O Si Si O O Si O O O O O Si Si Si Si O O O Si O O O Si O O Hf O O Hf O Hf O O O Hf O Hf O O O O Hf O Hf Hf Hf Hf O O O O O O Hf O O O Hf O Hf O O O O Hf O O Hf Hf O O O Hf O O Hf O Hf O O O Hf Hf O O O Hf Hf O O O O Hf O O O O Sn O O O Sn O O Sn O O Sn Sn O O O Ag Ag Sn O", "tags": "101110011011010001010010011000100001011110010000100011110011111001010101211122122221221112212111211211222111121122221212211221122111221221112221111111111111111111111", "positions_angstrom": [[8.07, 2.714, 9.751], [5.072, 6.774, 6.391], [5.289, 6.517, 9.98], [4.456, 4.905, 13.179], [10.429, 3.351, 13.764], [7.881, 7.636, 6.054], [1.552, 8.604, 6.396], [7.567, 7.9, 10.546], [4.217, 5.319, 9.753], [4.148, 9.952, 6.229], [5.073, 3.83, 14.239], [2.939, 8.622, 10.413], [2.979, 3.093, 6.298], [3.484, 10.086, 12.564], [3.766, 5.393, 8.121], [9.77, 1.144, 8.486], [4.413, 2.364, 6.53], [7.101, 9.43, 10.853], [8.202, 1.289, 8.889], [0.681, 7.722, 15.083], [1.189, 4.68, 7.88], [5.832, 3.13, 6.222], [2.201, 10.132, 14.786], [2.469, 7.542, 7.261], [9.342, 5.638, 5.333], [1.312, 8.345, 10.41], [3.924, 9.746, 11.056], [9.357, 4.074, 5.779], [6.7, 7.83, 8.245], [0.802, 9.751, 7.26], [0.926, 6.912, 9.692], [0.252, 5.694, 8.741], [4.373, 0.968, 5.681], [9.897, 6.681, 7.741], [2.63, 5.498, 5.798], [4.634, 3.828, 10.074], [3.447, 0.871, 8.683], [1.205, 1.354, 12.494], [0.657, 9.712, 9.738], [3.094, 5.698, 10.94], [7.55, 5.434, 9.487], [7.42, 2.819, 6.502], [1.883, 1.278, 8.5], [1.427, 5.196, 15.642], [0.444, 3.66, 5.692], [4.423, 2.023, 8.118], [1.805, 4.212, 6.423], [0.62, 0.262, 8.499], [4.806, 2.349, 13.607], [3.784, 10.035, 7.821], [9.432, 7.019, 6.2], [6.34, 7.835, 6.668], [5.479, 9.408, 10.863], [9.968, 4.672, 9.729], [6.798, 6.869, 9.564], [0.8, 8.472, 11.95], [8.34, 2.939, 5.093], [7.462, 1.465, 7.435], [9.41, 1.194, 20.219], [3.717, 0.662, 10.243], [1.868, 6.627, 14.98], [8.451, 4.275, 10.208], [3.69, 7.795, 17.144], [3.541, 6.37, 6.846], [8.438, 3.956, 7.178], [7.606, 0.049, 9.736], [2.795, 9.296, 5.524], [3.003, 5.224, 12.495], [5.598, 9.187, 6.104], [7.69, 9.737, 12.284], [0.24, 7.899, 5.657], [1.328, 2.721, 13.368], [7.816, 3.023, 21.888], [4.088, 1.194, 16.283], [0.04, 4.632, 16.963], [8.611, 4.716, 20.28], [7.815, 10.024, 21.889], [3.977, 1.269, 22.386], [6.662, 4.17, 14.569], [1.312, 6.518, 23.481], [7.859, 1.271, 23.846], [10.344, 6.52, 22.087], [10.343, 3.02, 22.089], [8.326, 2.772, 19.678], [2.606, 4.769, 23.857], [1.312, 3.018, 23.481], [6.658, 7.68, 19.604], [7.79, 1.94, 13.243], [6.674, 1.414, 20.108], [7.859, 4.771, 23.844], [6.566, 3.018, 23.475], [1.484, 8.572, 19.81], [9.229, 4.769, 22.373], [2.075, 2.74, 19.647], [1.745, 6.527, 19.504], [6.218, 9.767, 19.979], [0.166, 1.269, 23.901], [0.364, 6.128, 18.158], [4.352, 8.72, 20.289], [5.42, 1.268, 23.907], [9.813, 10.075, 14.166], [9.23, 8.444, 20.319], [1.312, 10.018, 23.481], [0.165, 4.77, 23.903], [2.566, 6.522, 21.9], [1.602, 4.598, 20.038], [7.284, 3.948, 16.767], [1.355, 3.154, 17.558], [5.2, 2.783, 19.82], [10.342, 10.018, 22.09], [10.258, 9.736, 17.656], [7.887, 9.984, 15.834], [5.09, 10.019, 22.094], [6.566, 6.518, 23.475], [2.606, 1.272, 23.858], [5.419, 8.268, 23.906], [3.048, 9.961, 19.378], [9.229, 1.269, 22.374], [1.446, 0.823, 19.436], [2.564, 3.023, 21.898], [7.817, 6.522, 21.888], [6.83, 5.713, 19.959], [6.677, 3.636, 18.796], [2.607, 8.271, 23.855], [3.978, 8.268, 22.384], [4.964, 0.115, 18.609], [6.02, 0.246, 16.774], [5.419, 4.768, 23.906], [7.858, 8.27, 23.843], [7.261, 9.734, 18.227], [10.34, 9.847, 19.593], [9.823, 8.951, 15.953], [0.165, 8.267, 23.903], [5.09, 3.018, 22.094], [5.089, 4.745, 20.398], [6.566, 10.017, 23.476], [9.23, 8.268, 22.373], [3.313, 6.687, 18.316], [3.73, 1.432, 20.357], [8.656, 7.453, 16.449], [5.09, 6.518, 22.092], [3.977, 4.768, 22.385], [2.564, 10.025, 21.899], [3.714, 3.081, 18.466], [6.793, 2.038, 16.677], [2.26, 6.317, 13.417], [1.088, 9.962, 13.195], [2.27, 2.408, 14.676], [5.285, 8.231, 16.92], [8.277, 4.397, 11.816], [3.86, 0.648, 14.313], [4.51, 4.052, 15.767], [8.909, 4.449, 15.595], [3.062, 2.912, 16.498], [9.031, 3.426, 17.879], [2.942, 9.157, 17.573], [7.121, 7.776, 17.587], [8.509, 3.712, 13.673], [6.953, 5.778, 17.846], [2.138, 3.82, 12.437], [3.199, 7.184, 15.725], [2.399, 3.043, 10.222], [5.844, 2.629, 11.462], [7.739, 0.145, 13.983], [5.72, 10.424, 14.684]]}, "structure_after_r2SCAN": {"cell_angstrom": [10.5, 10.5, 29.0], "elements": "O O O O O O Si O Si Si Si O O O O O Si Si Si O O O O O O Si Si Si O O O Si O O O O Si O O O O Si O O O O Si Si O O Si Si O O Si O O O O O Si Si Si Si O O O Si O O O Si O O Hf O O Hf O Hf O O O Hf O Hf O O O O Hf O Hf Hf Hf Hf O O O O O O Hf O O O Hf O Hf O O O O Hf O O Hf Hf O O O Hf O O Hf O Hf O O O Hf Hf O O O Hf Hf O O O O Hf O O O O Sn O O O Sn O O Sn O O Sn Sn O O O Ag Ag Sn O", "tags": "101110011011010001010010011000100001011110010000100011110011111001010101211122122221221112212111211211222111121122221212211221122111221221112221111111111111111111111", "positions_angstrom": [[8.076, 2.711, 9.736], [5.072, 6.774, 6.391], [5.294, 6.485, 9.989], [4.298, 4.838, 13.12], [10.295, 3.177, 13.66], [7.881, 7.636, 6.054], [1.552, 8.604, 6.396], [7.58, 7.865, 10.521], [4.232, 5.285, 9.732], [4.148, 9.952, 6.229], [4.938, 3.748, 14.142], [2.919, 8.581, 10.332], [2.979, 3.093, 6.298], [3.48, 9.966, 12.495], [3.766, 5.393, 8.121], [9.77, 1.144, 8.486], [4.413, 2.364, 6.53], [7.076, 9.394, 10.779], [8.202, 1.289, 8.889], [0.517, 7.653, 14.886], [1.189, 4.68, 7.88], [5.832, 3.13, 6.222], [2.111, 10.062, 14.684], [2.469, 7.542, 7.261], [9.342, 5.638, 5.333], [1.296, 8.329, 10.373], [3.913, 9.688, 10.986], [9.357, 4.074, 5.779], [6.7, 7.83, 8.245], [0.802, 9.751, 7.26], [0.922, 6.899, 9.669], [0.252, 5.694, 8.741], [4.373, 0.968, 5.681], [9.897, 6.681, 7.741], [2.63, 5.498, 5.798], [4.669, 3.8, 10.054], [3.447, 0.871, 8.683], [1.136, 1.257, 12.354], [0.644, 9.71, 9.731], [3.045, 5.626, 10.849], [7.541, 5.416, 9.411], [7.42, 2.819, 6.502], [1.883, 1.278, 8.5], [1.232, 5.109, 15.46], [0.444, 3.66, 5.692], [4.423, 2.023, 8.118], [1.805, 4.212, 6.423], [0.62, 0.262, 8.499], [4.688, 2.279, 13.493], [3.784, 10.035, 7.821], [9.432, 7.019, 6.2], [6.34, 7.835, 6.668], [5.458, 9.346, 10.73], [9.964, 4.668, 9.718], [6.793, 6.846, 9.546], [0.755, 8.416, 11.895], [8.34, 2.939, 5.093], [7.462, 1.465, 7.435], [9.252, 1.013, 20.025], [3.706, 0.638, 10.236], [1.683, 6.536, 14.806], [8.44, 4.278, 10.16], [3.526, 7.628, 16.966], [3.541, 6.37, 6.846], [8.438, 3.956, 7.178], [7.608, 0.027, 9.694], [2.795, 9.296, 5.524], [2.872, 5.146, 12.392], [5.598, 9.187, 6.104], [7.618, 9.71, 12.221], [0.24, 7.899, 5.657], [1.218, 2.624, 13.233], [7.647, 2.825, 21.688], [3.963, 1.072, 16.157], [-0.102, 4.482, 16.804], [8.453, 4.527, 20.093], [7.646, 9.826, 21.688], [3.808, 1.071, 22.185], [6.526, 4.09, 14.451], [1.143, 6.32, 23.28], [7.69, 1.073, 23.645], [10.175, 6.322, 21.886], [10.174, 2.822, 21.888], [8.163, 2.586, 19.48], [2.437, 4.571, 23.656], [1.143, 2.82, 23.281], [6.484, 7.489, 19.43], [7.646, 1.918, 13.101], [6.525, 1.23, 19.908], [7.69, 4.573, 23.643], [6.397, 2.82, 23.275], [1.317, 8.391, 19.627], [9.06, 4.571, 22.173], [1.891, 2.548, 19.479], [1.568, 6.353, 19.324], [6.054, 9.572, 19.807], [-0.003, 1.071, 23.701], [0.168, 5.994, 17.984], [4.184, 8.523, 20.096], [5.25, 1.07, 23.706], [9.687, 10.06, 14.066], [9.059, 8.243, 20.12], [1.143, 9.82, 23.281], [-0.004, 4.572, 23.702], [2.396, 6.324, 21.699], [1.4, 4.413, 19.833], [7.129, 3.82, 16.61], [1.207, 2.992, 17.365], [5.041, 2.586, 19.632], [10.173, 9.82, 21.89], [10.102, 9.548, 17.488], [7.761, 9.916, 15.706], [4.921, 9.821, 21.893], [6.397, 6.32, 23.274], [2.438, 1.074, 23.657], [5.25, 8.07, 23.706], [2.884, 9.783, 19.204], [9.06, 1.071, 22.173], [1.274, 0.639, 19.254], [2.395, 2.825, 21.698], [7.648, 6.324, 21.688], [6.661, 5.522, 19.788], [6.514, 3.488, 18.633], [2.438, 8.073, 23.655], [3.809, 8.07, 22.183], [4.814, -0.052, 18.452], [5.888, 0.105, 16.634], [5.25, 4.57, 23.706], [7.689, 8.072, 23.642], [7.111, 9.552, 18.07], [10.168, 9.658, 19.42], [9.632, 8.825, 15.784], [-0.004, 8.069, 23.703], [4.921, 2.82, 21.893], [4.914, 4.55, 20.214], [6.397, 9.819, 23.275], [9.061, 8.07, 22.172], [3.126, 6.508, 18.12], [3.558, 1.246, 20.165], [8.426, 7.34, 16.202], [4.922, 6.32, 21.891], [3.808, 4.57, 22.184], [2.395, 9.827, 21.699], [3.541, 2.922, 18.314], [6.654, 1.899, 16.556], [2.076, 6.244, 13.245], [0.958, 9.904, 13.138], [2.176, 2.322, 14.529], [5.123, 8.041, 16.752], [8.23, 4.443, 11.759], [3.759, 0.573, 14.177], [4.389, 3.935, 15.68], [8.77, 4.372, 15.451], [2.934, 2.776, 16.361], [8.879, 3.277, 17.699], [2.796, 8.996, 17.401], [6.954, 7.607, 17.423], [8.405, 3.669, 13.566], [6.824, 5.618, 17.678], [1.991, 3.752, 12.308], [3.031, 7.056, 15.537], [2.403, 3.029, 10.143], [5.896, 2.597, 11.416], [7.619, 0.14, 13.892], [5.618, 10.351, 14.546]]}, "run_times": ["melt and quench of 2 cells with the learned potential PET-MAD, 64 runs (165 atoms): 2,189 to 5,012 s each on 4 vCPUs (AMD EPYC, Intel Xeon).", "r²SCAN relaxation, 127 runs (165 atoms): 136 to 1,533 s each on 16 vCPUs (AMD EPYC, Intel Xeon).", "HSE06 single point, 4 runs (165 atoms): 758 to 1,166 s each on 16 vCPUs (Intel Xeon)."]}